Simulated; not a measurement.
{"formula": "Rb2LaScS4", "space_group": "P2/m", "property": "electric field gradients and quadrupole couplings", "method": {"name": "r²SCAN+rVV10", "program": "dft", "known_error": "In our tests on 74 crystals, 83 quadrupole couplings of various elements lay typically 10% from the measured ones, and within 25% four times in five, though small ones can be far off."}, "notes": ["The gradients are for atoms at rest. Vzz is the tensor's principal value of largest size. A coupling is the size of eQVzz/h, for the isotope's tabulated quadrupole moment Q (Stone, IAEA, INDC(NDS)-0833, 2021). A site's number counts its element's sites in the structure's order.", "The remaining notes are on the crystal's structure and ground state.", "The gap in r²SCAN+rVV10 is typically 20 to 30% too narrow, by our tests."], "values": {"sites": {"Rb1": {"Vzz_1e21_V_per_m2": -5.68, "asymmetry": 0.17, "isotope": "87Rb", "quadrupole_coupling_size_MHz": 18.3, "highest_NQR_line_MHz": 9.22}, "Rb2": {"Vzz_1e21_V_per_m2": -7.98, "asymmetry": 0.23, "isotope": "87Rb", "quadrupole_coupling_size_MHz": 25.7, "highest_NQR_line_MHz": 13.0}, "La": {"Vzz_1e21_V_per_m2": 7.95, "asymmetry": 0.77, "isotope": "139La", "quadrupole_coupling_size_MHz": 39.6, "highest_NQR_line_MHz": 7.94}, "Sc": {"Vzz_1e21_V_per_m2": 1.35, "asymmetry": 0.58, "Vzz_axis": "at 89° to its shortest bond (to S)", "isotope": "45Sc", "quadrupole_coupling_size_MHz": 7.16, "highest_NQR_line_MHz": 1.48}, "S1": {"Vzz_1e21_V_per_m2": 3.01, "asymmetry": 0.5, "isotope": "33S", "quadrupole_coupling_size_MHz": 5.05, "highest_NQR_line_MHz": 2.63}, "S2": {"Vzz_1e21_V_per_m2": -3.47, "asymmetry": 0.54, "isotope": "33S", "quadrupole_coupling_size_MHz": 5.82, "highest_NQR_line_MHz": 3.05}}}, "structure": {"cell": {"a": 7.057, "b": 4.069, "c": 7.941, "beta": 107.07}, "sites": [["Rb", "1a", 0, 0, 0], ["Rb", "1e", 0.5, 0.5, 0], ["La", "1f", 0, 0.5, 0.5], ["Sc", "1g", 0.5, 0, 0.5], ["S", "2m", 0.2566, 0, 0.696], ["S", "2n", 0.2909, 0.5, 0.3122]], "relaxed_in": "r²SCAN+rVV10", "starting_structure": "a calculated one from the Alexandria database"}, "ground_state": {"method": "r²SCAN+rVV10", "program": "dft", "energy_above_hull_meV_per_atom": 43, "magnetic_order": "none"}, "run_times": {"this_property": ["r²SCAN+rVV10 single point with electric field gradients (8 atoms, 168 k-points): 17 s on 4 vCPUs (Intel Xeon)."]}}